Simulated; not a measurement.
{"property": "hyperfine couplings of a paramagnetic defect, as ESR and ENDOR would see them", "host": "β-Ga₂O₃", "formula": "Ga2O3", "defect": "Au on a site of Ga", "symbol": "Au_Ga", "charge": -1, "spin_S": "1/2", "lies_on": "site 2 of Ga's 2 kinds (6 O at a mean 2.00 Å in the crystal)", "method": "Every coupling is calculated by DFT, and not measured, in the plane-wave PAW program VASP 6.6.1 (a patched build), with the tensors as in Szász, Hornos, Marsman and Gali (Phys. Rev. B 88, 075202). Each is under its method's name: the screened hybrid HSE06; DD-PBE0, an unscreened hybrid with a share of 1/ε∞ = 0.265 of exact exchange (with ε∞ from r²SCAN in our DFT code); the meta-GGA r²SCAN; or the GGA PBEsol. With less exact exchange a trapped carrier tends to spread further. The cell has 170 sites, on r²SCAN's lattice from our DFT code, with the Γ point alone, a cutoff of 405 eV and the PAW files Au, Ga_d_GW and O. The starting structure and the spin came from an earlier search over sites, shapes and spins, in r²SCAN and HSE06 in our DFT code. HSE06 relaxed it at that spin, aiming at forces under 0.05 eV/Å. Each method was then made self-consistent at that one structure and spin, from HSE06's orbitals. The contact term includes VASP's perturbative term for the core's polarisation at Au and O, which VASP finds with a GGA's potential in every method. It leaves out the frozen core's polarisation at Ga. No quadrupole coupling is given for Au, as the field gradient there depends too much on the PAW file or on spin–orbit coupling. The calculation is scalar-relativistic, with no spin–orbit coupling, and so has no g shift and no orbital term. It has no vibrations either. Nuclear spins, moments and abundances are from EasySpin's table, after Stone (IAEA INDC(NDS)-0658 and 0650).", "lab_check": "For transition-metal guests' own nuclei, the method missed its check against 28 measured couplings: HSE06's median error in a coupling's size was 39%, with 8 within 30%. DD-PBE0's was 39%, r²SCAN's 51% and PBEsol's 48%. Even the 16 d³ and d⁵ ions of V to Fe, which have little orbital moment, were all too small in size in HSE06, by 30 to 57%. The 5 d⁷ and d⁸ ions of Co, Ni and Cu, whose orbital term is left out, were all too large, by 15 to 216%. For nuclei other than transition-metal guests' own, the method passed its check against 73 measured couplings of 45 centres: HSE06's median error in a coupling's size was 7%, with 65 within 30%. DD-PBE0's was 7%, r²SCAN's 10% and PBEsol's 19%. HSE06's median error in 16 measured quadrupole couplings' sizes was 8%, and 58 of 71 centres had the point group of their source's model. Signs weren't checked, and many of the measured values were read from abstracts or from others' tables. Another 8 measured centres have no finished calculation.", "known_error": "In tests in HSE06 on a few centres, the largest coupling of the atom with the most spin changed by up to 7% in a cell twice as large (5 centres, in SiC, AlN, Si₃N₄ and HfO₂), by up to 3% with a higher cutoff and finer grids (9 centres), and by under 1% when relaxed further (10). In the first two of those tests, weaker couplings changed by up to 11% and 6%. All of those were at the Γ point. For five more centres in smaller cells of InGaZnO₄, In₂O₃ and ZnO, three of them at a mean-value point, the higher cutoff and finer grids changed none by over 4%. In narrower gaps the spin reaches further, and the errors are larger: for Se⁺ in Si, in PBEsol, 512 sites on a mesh changed the nearest Si's coupling by about 20%, and a weaker one by over a factor of two. Each PAW file was tested on a few small radicals or free ions, against all-electron X2C in PySCF in the same functional, with the coupling's operator by our own code. Each isotope below has VASP's error in a for the worst test with s-like spin, and for the worst with pure p or d spin, whose a comes from polarisation alone, where there was such a test. Those errors are percentages of the all-electron HSE06 value, and a positive one lies on the side away from zero. With p or d spin, much of r²SCAN's and PBEsol's difference from HSE06 in a is this error in the core's treatment, so b and the atoms' spins compare the functionals more fairly. The field gradients weren't tested in that way. Quadrupole couplings of B, Zn, Ga, Ge and In may be somewhat off. Searching 47 defects again, with three times the random moves, found a state that was over 0.1 eV lower at 5 of their 154 stable charges (3%), all in oxides.", "definitions": "Couplings are for H = S·A·I, with the state's whole spin S, and include the sign of the isotope's magnetic moment. The isotropic part a is the contact term. The axial part b is half of the dipolar principal value of largest size, so an axial tensor has a + 2b along its axis and a − b across it. At g = 2, 28.0 MHz splits a line by 1 mT. Vzz is the electric field gradient's principal value of largest size, and η is |Vxx − Vyy|/|Vzz|. In the methods other than HSE06, b and Vzz are from the principal values whose axes lie nearest to HSE06's. An atom's spin is the net spin, in electrons, of all the space that is nearer to it than to any other atom, so a vacancy's is shared among its neighbours. The parts by angular momentum are those within its PAW sphere, which misses much of a diffuse orbital and can take in some of a neighbour's. Places are in Å from the defect's middle. They and the axes are in the Cartesian frame of the primitive cell below. A small v is a vacancy.", "notes": ["Spin lies in the d shell of Au. Except in high-spin d⁵ and octahedral d³, the missing orbital term can change its couplings by up to a factor of three, or even their sign."], "structure_in_HSE06": {"in_words": "One Au lies on a 6-fold site of Ga, with 6 O at 2.09 to 2.51 Å.", "atoms_as_element_x_y_z_spin": ["Au 0.00 0.00 0.00 0.58", "O -2.05 -0.01 -0.38 0.08", "O 0.46 -1.75 -1.17 0.12", "O 2.01 -0.03 0.81 0.10", "O -0.11 1.68 1.49 0.09", "O 0.66 1.93 -1.30 -0.01", "O -0.09 -1.89 1.65 -0.01"]}, "spin_on_all_atoms_by_element": {"HSE06": {"Au": 0.58, "Ga": 0.01, "O": 0.41}, "DD-PBE0": {"Au": 0.59, "Ga": 0.01, "O": 0.4}, "r²SCAN": {"Au": 0.55, "Ga": 0.01, "O": 0.44}, "PBEsol": {"Au": 0.52, "Ga": 0.02, "O": 0.47}}, "isotopes": {"¹⁹⁷Au": {"I": "3/2", "γ/2π_MHz/T": 0.741, "Q_barn": 0.547, "natural_abundance_percent": 100.0, "tests_on_radicals": {"with pure d spin": {"all_electron_a_in_HSE06_MHz": -179, "VASP's_error_percent": {"HSE06": -9, "PBEsol": 14}}, "with s-like spin": {"all_electron_a_in_HSE06_MHz": 2786, "VASP's_error_percent": {"HSE06": 5, "r²SCAN": 8, "PBEsol": 12}}, "VASP's_error_in_b_in_HSE06_percent": 25}}, "¹⁷O": {"I": "5/2", "γ/2π_MHz/T": -5.774, "Q_barn": -0.0256, "natural_abundance_percent": 0.038, "tests_on_radicals": {"with s-like spin": {"all_electron_a_in_HSE06_MHz": -275, "VASP's_error_percent": {"HSE06": 3, "r²SCAN": 15, "PBEsol": 6}}, "with pure p spin": {"all_electron_a_in_HSE06_MHz": -58.8, "VASP's_error_percent": {"HSE06": 5, "r²SCAN": 69, "PBEsol": 19}}, "VASP's_error_in_b_in_HSE06_percent": 2}}, "⁶⁹Ga": {"I": "3/2", "γ/2π_MHz/T": 10.248, "Q_barn": 0.171, "natural_abundance_percent": 60.108, "tests_on_radicals": {"with s-like spin": {"all_electron_a_in_HSE06_MHz": 1783, "VASP's_error_percent": {"HSE06": -1, "r²SCAN": -3, "PBEsol": 0}}, "with pure p spin": {"all_electron_a_in_HSE06_MHz": -310, "VASP's_error_percent": {"HSE06": 22, "r²SCAN": 31, "PBEsol": 5}}, "VASP's_error_in_b_in_HSE06_percent": -2}}}, "about_the_shells": "No symmetry was imposed on the runs. The approximate point group has those of the crystal's operations that keep the nearby atoms within 0.07 Å (0.2 Å in a flexible network, if its bonds match), and the main spins and their couplings within 15%, in HSE06 or on a mesh if one was run. Spins and tensors are averaged over it, since the supercell and its k-point often have less symmetry than the defect. Where they split like nuclei by more than that, the group found is too low. A shell is the nuclei of one element that lie about as far from the defect's middle and whose principal values match within about 5% of the largest, by symmetry or by chance. Its values are their mean, and its place, neighbours and axis are those of one of them. Only the defect's own atoms, those with the most spin and the most strongly coupled are given, and none that lies nearly as close to the defect's image in the next cell. The values are for one frozen structure, whose spin can be gathered on fewer atoms than ESR finds. A real centre that hops or tunnels between like distortions shows their average, and one on another of the host's sites may differ.", "approximate_point_group": "C1", "shells": [{"nucleus": "¹⁹⁷Au", "count": 1, "role": "the defect's own and the one with the most spin in HSE06", "place_Å": "0.00 0.00 0.00", "neighbours": "5 O at 2.09 to 2.42 Å", "spin_on_each_atom": {"HSE06": 0.584, "DD-PBE0": 0.59, "r²SCAN": 0.553, "PBEsol": 0.516}, "spin_in_its_sphere_in_HSE06": {"s": -0.014, "p": -0.006, "d": 0.602}, "isotropic_a_MHz": {"HSE06": -192, "DD-PBE0": -196, "r²SCAN": -183, "PBEsol": -121}, "core's_part_of_a_in_HSE06_MHz": -105, "axial_b_MHz": {"HSE06": -26.7, "DD-PBE0": -26.9, "r²SCAN": -25.0, "PBEsol": -23.7}, "principal_values_in_HSE06_MHz": [-245, -170, -160], "axis_of_b_in_HSE06": "-0.21 -0.61 0.76"}, {"nucleus": "¹⁷O", "count": 1, "place_Å": "-2.06 -0.01 -0.38", "from_the_nearest_atom_with_the_most_spin_Å": 2.09, "neighbours": "2 Ga at 1.80 Å and 1 Au at 2.09 Å", "spin_on_each_atom": {"HSE06": 0.081, "DD-PBE0": 0.081, "r²SCAN": 0.085, "PBEsol": 0.086}, "spin_in_its_sphere_in_HSE06": {"s": 0.01, "p": 0.063}, "isotropic_a_MHz": {"HSE06": -84.0, "DD-PBE0": -84.2, "r²SCAN": -87.1, "PBEsol": -77.5}, "core's_part_of_a_in_HSE06_MHz": 9.4, "axial_b_MHz": {"HSE06": -13.0, "DD-PBE0": -12.9, "r²SCAN": -13.2, "PBEsol": -12.8}, "principal_values_in_HSE06_MHz": [-110, -71.1, -70.9], "axis_of_b_in_HSE06": "1.00 -0.02 0.07", "quadrupole_coupling_eQVzz/h_MHz": {"HSE06": 7.48, "DD-PBE0": 7.45, "r²SCAN": 7.41, "PBEsol": 7.51}, "η_in_HSE06": 0.1}, {"nucleus": "¹⁷O", "count": 1, "place_Å": "0.46 -1.75 -1.17", "from_the_nearest_atom_with_the_most_spin_Å": 2.15, "neighbours": "2 Ga at 1.81 to 1.91 Å and 1 Au at 2.15 Å", "spin_on_each_atom": {"HSE06": 0.125, "DD-PBE0": 0.123, "r²SCAN": 0.132, "PBEsol": 0.133}, "spin_in_its_sphere_in_HSE06": {"s": 0.008, "p": 0.106}, "isotropic_a_MHz": {"HSE06": -66.5, "DD-PBE0": -66.9, "r²SCAN": -73.1, "PBEsol": -62.6}, "core's_part_of_a_in_HSE06_MHz": 17.4, "axial_b_MHz": {"HSE06": -21.4, "DD-PBE0": -21.2, "r²SCAN": -22.0, "PBEsol": -21.0}, "principal_values_in_HSE06_MHz": [-109, -45.2, -45.0], "axis_of_b_in_HSE06": "-0.32 0.83 0.46", "quadrupole_coupling_eQVzz/h_MHz": {"HSE06": 5.38, "DD-PBE0": 5.35, "r²SCAN": 5.27, "PBEsol": 5.36}, "η_in_HSE06": 0.35}, {"nucleus": "¹⁷O", "count": 1, "place_Å": "2.01 -0.03 0.81", "from_the_nearest_atom_with_the_most_spin_Å": 2.17, "neighbours": "3 Ga at 1.85 to 2.08 Å and 1 Au at 2.17 Å", "spin_on_each_atom": {"HSE06": 0.104, "DD-PBE0": 0.103, "r²SCAN": 0.109, "PBEsol": 0.112}, "spin_in_its_sphere_in_HSE06": {"s": 0.008, "p": 0.087}, "isotropic_a_MHz": {"HSE06": -62.8, "DD-PBE0": -63.3, "r²SCAN": -66.0, "PBEsol": -52.5}, "core's_part_of_a_in_HSE06_MHz": 14.5, "axial_b_MHz": {"HSE06": -17.8, "DD-PBE0": -17.7, "r²SCAN": -18.3, "PBEsol": -17.9}, "principal_values_in_HSE06_MHz": [-98.4, -45.1, -45.0], "axis_of_b_in_HSE06": "0.87 0.00 0.49", "quadrupole_coupling_eQVzz/h_MHz": {"HSE06": -1.94, "DD-PBE0": -1.95, "r²SCAN": -1.8, "PBEsol": -1.79}, "η_in_HSE06": 0.51}, {"nucleus": "¹⁷O", "count": 1, "place_Å": "-0.11 1.68 1.49", "from_the_nearest_atom_with_the_most_spin_Å": 2.25, "neighbours": "3 Ga at 1.85 to 2.05 Å and 1 Au at 2.25 Å", "spin_on_each_atom": {"HSE06": 0.091, "DD-PBE0": 0.09, "r²SCAN": 0.097, "PBEsol": 0.101}, "spin_in_its_sphere_in_HSE06": {"s": 0.007, "p": 0.076}, "isotropic_a_MHz": {"HSE06": -62.3, "DD-PBE0": -62.6, "r²SCAN": -67.1, "PBEsol": -62.1}, "core's_part_of_a_in_HSE06_MHz": 12.3, "axial_b_MHz": {"HSE06": -15.4, "DD-PBE0": -15.3, "r²SCAN": -16.0, "PBEsol": -15.7}, "principal_values_in_HSE06_MHz": [-93.1, -46.9, -46.9], "axis_of_b_in_HSE06": "0.09 0.77 0.63", "quadrupole_coupling_eQVzz/h_MHz": {"HSE06": -2.57, "DD-PBE0": -2.57, "r²SCAN": -2.47, "PBEsol": -2.45}, "η_in_HSE06": 0.37}, {"nucleus": "⁶⁹Ga", "count": 1, "place_Å": "1.75 1.51 2.15", "from_the_nearest_atom_with_the_most_spin_Å": 3.16, "neighbours": "6 O at 1.94 to 2.10 Å", "spin_on_each_atom": {"HSE06": -0.001, "DD-PBE0": -0.001, "r²SCAN": -0.001, "PBEsol": -0.001}, "spin_in_its_sphere_in_HSE06": {"s": -0.001, "p": -0.001}, "isotropic_a_MHz": {"HSE06": -20.2, "DD-PBE0": -20.1, "r²SCAN": -21.9, "PBEsol": -19.8}, "axial_b_MHz": {"HSE06": -0.28, "DD-PBE0": -0.27, "r²SCAN": -0.28, "PBEsol": -0.42}, "principal_values_in_HSE06_MHz": [-20.7, -20.1, -19.7], "axis_of_b_in_HSE06": "-0.25 -0.50 0.83", "quadrupole_coupling_eQVzz/h_MHz": {"HSE06": 14.0, "DD-PBE0": 14.0, "r²SCAN": 13.5, "PBEsol": 13.4}, "η_in_HSE06": 0.31}, {"nucleus": "⁶⁹Ga", "count": 1, "place_Å": "-2.93 1.55 -0.61", "from_the_nearest_atom_with_the_most_spin_Å": 3.37, "neighbours": "4 O at 1.80 to 1.86 Å", "spin_on_each_atom": {"HSE06": 0.004, "DD-PBE0": 0.004, "r²SCAN": 0.004, "PBEsol": 0.005}, "spin_in_its_sphere_in_HSE06": {"s": 0.001, "p": 0.002, "d": 0.002}, "isotropic_a_MHz": {"HSE06": 14.0, "DD-PBE0": 13.4, "r²SCAN": 18.7, "PBEsol": 20.7}, "axial_b_MHz": {"HSE06": 2.09, "DD-PBE0": 2.06, "r²SCAN": 2.3, "PBEsol": 2.49}, "principal_values_in_HSE06_MHz": [18.2, 12.2, 11.6], "axis_of_b_in_HSE06": "0.08 0.99 -0.07", "quadrupole_coupling_eQVzz/h_MHz": {"HSE06": 20.5, "DD-PBE0": 20.6, "r²SCAN": 20.1, "PBEsol": 20.3}, "η_in_HSE06": 0.25}, {"nucleus": "⁶⁹Ga", "count": 1, "place_Å": "-2.93 -1.57 -0.60", "from_the_nearest_atom_with_the_most_spin_Å": 3.38, "neighbours": "4 O at 1.80 to 1.86 Å", "spin_on_each_atom": {"HSE06": 0.004, "DD-PBE0": 0.004, "r²SCAN": 0.004, "PBEsol": 0.005}, "spin_in_its_sphere_in_HSE06": {"s": 0.001, "p": 0.002, "d": 0.001}, "isotropic_a_MHz": {"HSE06": 11.4, "DD-PBE0": 10.8, "r²SCAN": 16.2, "PBEsol": 17.4}, "axial_b_MHz": {"HSE06": 1.96, "DD-PBE0": 1.93, "r²SCAN": 2.19, "PBEsol": 2.35}, "principal_values_in_HSE06_MHz": [15.3, 9.71, 9.09], "axis_of_b_in_HSE06": "-0.10 0.99 0.09", "quadrupole_coupling_eQVzz/h_MHz": {"HSE06": 21.2, "DD-PBE0": 21.2, "r²SCAN": 20.8, "PBEsol": 20.9}, "η_in_HSE06": 0.24}], "agreement_between_methods": {"about": "Each is against HSE06. The overlap is 1 − Σ|s − s′|/Σ(|s| + |s′|) over all atoms, and is 1 where their spins are the same. The counts and the mean are over the shells above that have a principal value of 5 MHz or more in HSE06, and the mean is of the changes' sizes, in the principal value whose axis lies nearest to that of HSE06's largest. DD-PBE0 has nearly HSE06's share of exact exchange in this host, so their agreement is little test.", "DD-PBE0": {"overlap_of_the_atoms'_spins": 0.99, "shells_with_the_same_sign_of_a": "8 of 8", "same_strongest_shell": true, "mean_change_in_the_largest_principal_value_percent": 1}, "r²SCAN": {"overlap_of_the_atoms'_spins": 0.97, "shells_with_the_same_sign_of_a": "8 of 8", "same_strongest_shell": true, "mean_change_in_the_largest_principal_value_percent": 12}, "PBEsol": {"overlap_of_the_atoms'_spins": 0.93, "shells_with_the_same_sign_of_a": "8 of 8", "same_strongest_shell": true, "mean_change_in_the_largest_principal_value_percent": 17}}, "host_crystal": {"space_group": "C2/m", "primitive_cell_Å": ["0.0000 3.0398 0.0000", "-1.3888 0.0000 5.6410", "6.1283 -1.5199 0.0022"], "supercell_matrix": [[-2, -2, -1], [-4, 1, 0], [1, -1, -2]], "nearest_image_Å": 12.6}, "run_times": ["a rough start in PBEsol or PBEsol+U, an HSE06 relaxation, and the couplings in HSE06 and then in the three other methods, in VASP (170 atoms): 6,009 s on 32 vCPUs (AMD EPYC)."]}